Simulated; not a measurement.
{"formula": "Na2U2O7", "space_group": "C2/m", "property": "band gap", "method": {"name": "HSE06, without phonons or spin–orbit coupling, but for the values that name the coupling", "program": "dft"}, "notes": ["The change that spin–orbit coupling makes to the gap is from HSE06 made self-consistent with it.", "Coordinates of k are in the reciprocal axes of the conventional cell."], "structure": {"cell": {"a": 12.806, "b": 7.805, "c": 6.902, "beta": 111.62}, "sites": [["Na", "2a", 0, 0, 0], ["Na", "2b", 0, 0.5, 0], ["Na", "4h", 0, 0.2455, 0.5], ["U", "4e", 0.25, 0.25, 0], ["U", "4i", 0.2593, 0, 0.5426], ["O", "4i", 0.1053, 0, 0.4488], ["O", "4i", 0.289, 0, 0.8986], ["O", "4i", 0.4148, 0, 0.6321], ["O", "8j", 0.0953, 0.2099, 0.89], ["O", "8j", 0.2431, 0.2958, 0.6811]], "relaxed_in": "r²SCAN", "starting_structure": "a calculated one from the Materials Project"}, "values": {"band_gap_eV": 3.63, "gap_type": "indirect", "valence_top_at": "Γ", "conduction_bottom_at": "zone-boundary point k = (1, 0, −0.5)", "least_direct_gap_eV": 3.7, "least_direct_gap_at": "zone-boundary point k = (0, 0, 0.5)", "band_gap_with_spin_orbit_eV": 3.1, "least_direct_gap_with_spin_orbit_eV": 3.23}, "ground_state": {"method": "r²SCAN", "program": "dft", "energy_above_hull_meV_per_atom": 0, "band_gap_eV": 2.02, "band_gap_with_spin_orbit_eV": 1.52, "magnetic_order": "none"}, "notes_on_the_results": {"notes": ["A uranyl group also absorbs light from about 2.5 eV (Skrodzki et al., 2018, Sci. Rep. 8, 11629), by an excitation within the group, which a band gap leaves out."]}, "run_times": {"this_property": ["HSE06 single point with band energies, 2 runs (22 atoms): 75 s (16 k-points, bands at 2 k-points) and 2.4 min (30 k-points, bands at 4 k-points) on 16 vCPUs (AMD EPYC).", "HSE06+SOC single point with band energies (22 atoms, 16 k-points, bands at 2 k-points): 6.1 min on 32 vCPUs (AMD EPYC).", "Together these used 4.2 vCPU-hours."]}}